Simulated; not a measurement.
{"formula": "Nb2AlC", "space_group": "P6_3/mmc", "property": "the elastic constants, and the bulk, shear and Young's moduli, in HSE06", "method": {"name": "small strains in HSE06, starting from the crystal as relaxed in HSE06", "program": "dft", "run_in": "HSE06", "as_run": ["The DFT code strained the relaxed crystal in HSE06. Its stresses are corrected for a coarse k-mesh by runs of r²SCAN. r²SCAN has next to no gap there, so that correction is rough."], "in_general": "The crystal is relaxed in HSE06, with D3 dispersion if its ground state is in HSE06+D3 or has layers, chains or molecules, and strained slightly along each independent direction, in its magnetic order. Each cell's atoms are relaxed on a coarse k-mesh, and r²SCAN's change of stress on a fine one corrects for that, except in magnetic, correlated or nearly gapless insulators. The moduli are Hill's means at 0 K. The DFT code relaxes the crystal and each strained cell's atoms, and gives the stresses. Our own scripts combine them and fit the constants.", "caveats": ["Those differ slightly, which adds to the error of any difference between the runs, and can by itself fail a check."]}, "caution": "Some of these results are doubtful; see the notes after them.", "values": {"bulk_modulus_in_HSE06_in_GPa": 184, "shear_modulus_in_HSE06_in_GPa": 124, "Young's_modulus_in_HSE06_in_GPa": 304}, "structure": {"cell": {"a": 3.107, "c": 13.821}, "sites": [["Nb", "4f", "1/3", "2/3", 0.5879], ["Al", "2c", "1/3", "2/3", 0.25], ["C", "2a", 0, 0, 0]], "relaxed_in": "HSE06", "starting_structure": "a calculated one from the Materials Project"}, "notes_on_the_results": {"notes": ["The DFT code strained the relaxed crystal in HSE06. Its stresses are corrected for a coarse k-mesh by runs of r²SCAN. r²SCAN has next to no gap there, so that correction is rough.", "Elastic constants in GPa (atoms relaxed under strains of about 2%, x along a and y in the plane of a and b): C₁₁ = 330, C₁₂ = 98.7, C₁₃ = 121, C₃₃ = 313, C₄₄ = 152.", "A polycrystal, by Hill's mean: bulk modulus 184 GPa, shear modulus 124 GPa, Young's modulus 304 GPa, Poisson's ratio 0.22.", "With 162 k-points on the coarse mesh in place of 128, the bulk and shear moduli are 184 and 126 GPa, and single strains' stiffnesses move by up to 4%.", "Held at the hybrid's lattice and not its own, and with its atoms relaxed, r²SCAN gives a bulk modulus of 192 GPa and a shear modulus of 122 GPa."], "on_the_method": {"caveats": ["With 162 k-points on the coarse mesh in place of 128, the bulk and shear moduli are 184 and 126 GPa, and single strains' stiffnesses move by up to 4%."]}}, "run_times": {"this_calculation": ["r²SCAN relaxation in a fixed cell for the elastic constants, 5 runs (8 atoms, 2,420 k-points): from 12 s to 2.2 min (both of those: 5 steps) on 16 vCPUs, summing to 4.6 min.", "HSE06 relaxation in a fixed cell for the elastic constants, 4 runs (8 atoms, 128 k-points): from 53 s (4 steps) to 2.3 min (5 steps) on 16 vCPUs, summing to 6.4 min.", "r²SCAN single point for the elastic constants, 8 runs (8 atoms): from 9 s (128 k-points) to 21 s (162 k-points) on 4 vCPUs (Intel Xeon), summing to 1.9 min.", "r²SCAN single point for the elastic constants, 2 runs (8 atoms, 2,420 k-points): 23 to 28 s each on 4 vCPUs (Intel Xeon).", "r²SCAN single point for the elastic constants, 2 runs (8 atoms, 2,420 k-points): 11 to 18 s each on 16 vCPUs.", "HSE06 single point for the elastic constants, 4 runs (8 atoms, 162 k-points): 17 to 59 s each on 16 vCPUs, summing to 2.6 min.", "Together these used 3.9 vCPU-hours."]}}